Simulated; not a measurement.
{"formula": "CrNi5", "space_group": "Cmmm", "property": "optical response and colour of a metal", "method": {"name": "r²SCAN", "program": "dft", "known_error": "In our tests on 21 metals, its reflectance near 633 nm missed the measured one by 4 percentage points in the median, but by 19 to 28 in copper, TiN and AuAl₂, and in an earlier test by 38 in VN."}, "notes": ["The spectrum is that of independent particles, without local fields or spin–orbit coupling. The free electrons' damping isn't calculated, but taken as 0.1 eV. The transitions between bands are smeared by 0.1 eV, and their lifetimes, which would smooth peaks and dips, are left out.", "A reflectance is a flat surface's at normal incidence, and the colour is that of its mirror reflection in daylight. They and ε are means over polarisations. The film is free-standing and has that mean ε, and the sunlight is AM1.5G. The sphere is far smaller than the wavelength, and a value for a range is a mean over photon energy.", "These are the figures of the magnetic order that is given, and can change much with that order. The plasma energy and colour can be far off if the moments are false.", "The lowest plasmon is taken as the first energy at which ε₁ rises through zero with an ε₂ under 2, or under 5 if that zero is sharp. The strongest peak of energy loss can lie far higher. Over 8 eV ε₁ often grazes zero, so the plasmon can be many eV wide, and another zero could have counted. Its energy hasn't been tested against measurement.", "The remaining notes are on the crystal's structure and ground state.", "r²SCAN puts the magnetic metals Cr, Fe and Co too low in energy beside many of their compounds, so one that has been made can seem unstable, most of all where that element is among its competing phases.", "r²SCAN can give a metal moments that are too large, or that the real one lacks, and can choose the wrong order."], "caution": "The crystal's structure or ground state is in some doubt; see the notes after the results.", "structure": {"cell": {"a": 3.505, "b": 10.517, "c": 3.528}, "sites": [["Cr", "2a", 0, 0, 0], ["Ni", "2c", 0.5, 0, 0.5], ["Ni", "4i", 0, 0.3333, 0], ["Ni", "4j", 0, 0.1688, 0.5]], "relaxed_in": "r²SCAN", "starting_structure": "a calculated one from the Alexandria database"}, "values": {"unscreened_plasma_energy_of_free_electrons_eV": 4.08, "least_unscreened_plasma_energy_over_polarisations_eV": 3.61, "polarisation_of_plasmon_and_onset": "along a", "lowest_plasmon_eV": 11.85, "interband_onset_eV": null, "reflectance_percent": {"450 nm": 63, "550 nm": 66, "633 nm": 67, "650 nm": 68}, "permittivity_at_633_nm": {"ε1": -12, "ε2": 28}, "interband_ε2": {"0.5 eV": 94, "0.75 eV": 76, "1 eV": 66, "1.25 eV": 53, "1.5 eV": 40, "2 eV": 26, "3 eV": 16, "5 eV": 5.7}, "plasmonic_quality_−ε1/ε2_at_633_nm": 0.44, "colour_CIELAB": {"L*": 85, "a*": 0, "b*": 2, "C*": 2}, "sunlight_absorbed_by_an_opaque_piece_percent": 31, "daylight_through_a_10_nm_film_percent": 17, "width_of_hyperbolic_range_eV": 0.0, "absorption_of_a_small_sphere_in_water_um2_per_um3": {"400 to 700 nm": 12, "700 to 1350 nm": 3.0}, "mean_interband_ε2_from_800_to_2500_nm": 64}, "ground_state": {"method": "r²SCAN", "program": "dft", "energy_above_hull_meV_per_atom": 28, "magnetic_order": "ferromagnetic", "kind_of_order_is_decided_in_this_method": false}, "notes_on_the_results": {"notes": ["The free electrons' plasma energy is 4.08 eV (4.6 along a, 3.6 along b and 4.0 along c). The plasmon is given for light polarised along a, where the crystal conducts best. That polarisation's ε₁ first rises through zero at 10.70 eV, but with an ε₂ of 2.1 that is too damped to count as a plasmon. With such a loss a zero counts only if its width is under a fifth of its energy, and this one's width is more than that energy. The lowest zero that is sharp, or has little loss, is the plasmon at 11.85 eV.", "Up to 8 eV, the mean ε₂ of the transitions between bands has a local peak of 7.7 at 5.5 eV. For light polarised along a, the ε₂ of the transitions between bands is already over 1 at 0.3 eV, the lowest energy that is looked at, so no onset is given. A clear window, in which it stays under 1 just above the plasmon, is looked for only where the plasmon lies under 5 eV.", "At 633 nm, depending on the polarisation, it reflects 65% along a, 70% along b and 68% along c, a contrast of 5 points.", "Between 0.5 and 5 eV, a small sphere of it in water absorbs with its most prominent peak at 4.75 eV, where its cross-section for each volume is 95 μm² per μm³ and ε is −3.0 + 5.0i for the polarisation that absorbs most. The sphere's plasmon needs ε₁ near −3.5 and a small ε₂.", "From 0.56 eV to 1.15 eV, ε₁ is negative for one polarisation and positive for another. But to count as hyperbolic it has to be larger in size than ε₂ in both, and no such range is 0.05 eV wide. Within that stretch it comes nearest at 0.92 eV, where ε is −27 + 63i along a, 12 + 69i along b and −11 + 80i along c.", "The remaining notes are on the crystal's structure and ground state.", "The magnetic order is undecided, since the lowest states are too close to rank with confidence."]}, "run_times": {"this_property": ["r²SCAN single point with independent-particle optics (6 atoms, 1,536 k-points, 53 empty bands, spin-polarised): 13 min on 16 vCPUs (AMD EPYC)."]}}